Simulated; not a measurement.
{"material": "HfO2, as a (011) film at -3% biaxial strain", "series": ["HfO2, in a cell of 32 formula units, as a film at -3% strain: the film's plane changes", "Fluorite oxides, in a cell of 32 formula units, as a (011) film at -3% strain: the host changes", "HfO2, in a cell of 32 formula units, as a (011) film: the strain changes"], "method": "Plane-wave PAW DFT in our DFT code, with static nuclei, in a neutral periodic cell of 32 formula units, Hf32O64. Structures were searched with the learned potential PET-MAD, which also proposed the steps, and relaxed on r²SCAN+rVV10's forces at the k-point (¼, ¼, ¼). Values in r²SCAN, PBEsol and LDA are each relaxed again in that functional, on its own lattice, and HSE06's are single points on the r²SCAN+rVV10 structures. Energies, gaps and charges are taken on four k-points that include Γ, after a search for lower electronic states, which also tries spin in the main method, and in the others if the gap is narrow. A gap is between the last filled and the first empty level there, a defect's included. The smooth cutoff is centred at 570 eV, or 510 eV in HSE06. The film is a bulk cell with no surfaces, whose plane is held at this strain from the same composition's stress-free polar phase (positive is tensile). It can stretch and shear out of that plane. The polar phase's long axis is a, its polar and spacer layers alternate along b, and its polar axis is c. Space groups are those of the pure oxides. The starting state was tested for a plateau by relaxing its atoms further, towards 0.001 eV/Å, and then its cell if they moved, and any fall of over 0.5 meV per formula unit was kept. The reversed states and any minimum on a route weren't tested so. Coordinations are Hoppe's effective ones, with their weighted bond lengths. Uniform reversal is a climbing elastic band on which the rows of anions along c are held in step, as is the ions' net shift along a and b. The atoms are otherwise free. A barrier is its top over the starting state. That top wasn't tested for a second unstable direction, so a lower way may lie beside it. The polarisation is half the charge that a reversal moves along c, by Berry phases. Those phases, and the images' and the reversed state's energies, are at (¼, ¼, ¼). The steepest slope is the field along c at which the band's own path would run downhill throughout. Nothing is relaxed in a field, so it only estimates the intrinsic coercive field. Real films switch by nuclei and moving walls, at lower fields. The free path holds no atoms, and its barrier depends on the cell's size. It was searched with PET-MAD, on which its way between the saddles rests. The other methods have only the saddle that is highest in the main one.", "known_errors": ["The checks against measurements give mean differences, for r²SCAN+rVV10 unless another method is named. Our marks were set beforehand. A value's is in brackets, and changes between compositions or stresses have to be within 50% of their size, with 80% going the right way.", "The polarisation by the tetragonal route, against spontaneous ones inferred from Y-doped HfO2 films: 12% off on 3 values (mark 20%). This met our marks.", "That polarisation, against √3 times the remanent one of (111) HfO2 films with Ce, Y or Zr: 2.1 times as large on 5 values (mark 20%); the changes are 46% off; 2 of 2 go the right way. This missed our marks. A remanent value counts only the part of a film that is polar and switches.", "The steepest slope of a uniform reversal's energy against its polarisation, on the route where it's least, against the coercive fields along c of (111) HfO2 films with Ce, Y or Zr: 7.7 times as large on 5 values (mark 50%). This missed our marks. Films switch by nuclei and moving walls.", "Barriers have no measured values. Other dopants weren't checked, nor the effects of vacancies or strain.", "VASP's r²SCAN+rVV10 differs by 4% on 22 barriers (of 74 meV per formula unit on average).", "In undoped crystals, on 24 barriers (of 106 meV per formula unit on average), the differences from the RPA are 5% for r²SCAN+rVV10, 7% for r²SCAN, 5% for PBEsol, 9% for LDA and 12% for HSE06.", "The free path is searched twice, the second time harder, and the lower sound one is kept. ", "Our DFT code warns that the Berry phases' mesh is coarse, but 2×2×4 k-points changed 15 polarisations by 0.3% at most.", "Another quasi-random arrangement of the dopants changed 48 uniform barriers by 11% on average, and 37 meV per formula unit at most."], "doubts": ["Some of these results are doubtful; see the notes after them."], "starting_state": {"r²SCAN+rVV10": {"a_b_c_A": [5.074, 5.03, 5.031], "angles_deg": [86.6, 90.0, 90.0], "volume_per_cation_site_A3": 32.04, "by_element": {"Hf": {"coordination": 6.8, "bond_A": 2.111, "bader_charge_e": 2.72}, "O": {"coordination": 3.4, "bond_A": 2.11, "bader_charge_e": -1.36}}, "mean_anion_shifts_from_fluorite_A": {"tetragonal_along_a": 0.335, "polar_along_c": 0.301, "antipolar_along_c": 0.288}, "mean_stress_in_the_plane_GPa": -12.9}, "gap_eV": {"r²SCAN+rVV10": 4.9, "HSE06": 6.07}}, "uniform_reversal": {"by the tetragonal structure": {"motion": "The threefold oxygens go back through their fluorite sites, and the same layers end polar.", "barrier_meV_per_formula_unit": {"r²SCAN+rVV10": 68.3, "r²SCAN": 67.6, "PBEsol": 62.1, "LDA": 59.9, "HSE06": 57.5}, "polarisation_uC_per_cm2": {"r²SCAN+rVV10": 59.9, "r²SCAN": 58.3, "PBEsol": 60.0, "LDA": 61.9}, "steepest_slope_as_a_field_there_and_back_MV_per_cm": {"r²SCAN+rVV10": [18.0, 18.1], "r²SCAN": [17.7, 17.8], "PBEsol": [17.3, 17.0], "LDA": [16.8, 16.8]}, "reversed_state's_energy_meV_per_formula_unit": {"r²SCAN+rVV10": 0.0, "r²SCAN": 0.0, "PBEsol": 0.0, "LDA": 0.0}, "r²SCAN+rVV10": {"band": "It began as a straight one by the undistorted tetragonal structure, since a band by way of the relaxed tetragonal minimum was higher.", "polarisation_normal_to_the_film_uC_per_cm2": 43.6, "anions'_mean_travel_against_the_cations_A": 0.604, "effective_charge_of_an_anion_over_that_travel_e": -1.99, "images": {"charge_switched_uC_per_cm2": [0.0, 6.3, 12.7, 20.1, 30.6, 40.7, 60.1, 79.2, 89.2, 99.7, 107.1, 113.5, 119.9], "energy_meV_per_formula_unit": [0.0, 9.4, 31.4, 55.1, 68.1, 62.5, 51.8, 62.8, 68.4, 55.0, 31.1, 9.3, 0.0], "largest_force_left_eV_per_A": 0.03}}, "top": {"r²SCAN+rVV10": {"a_b_c_A": [5.074, 5.043, 5.049], "angles_deg": [86.3, 90.0, 90.0], "volume_per_cation_site_A3": 32.23, "by_element": {"Hf": {"coordination": 6.6, "bond_A": 2.115, "bader_charge_e": 2.73}, "O": {"coordination": 3.3, "bond_A": 2.114, "bader_charge_e": -1.37}}, "mean_anion_shifts_from_fluorite_A": {"tetragonal_along_a": 0.263, "polar_along_c": -0.135, "antipolar_along_c": -0.078}, "mean_stress_in_the_plane_GPa": -11.1}, "gap_eV": {"r²SCAN+rVV10": 5.15, "HSE06": 6.33}}}, "with the layers changing roles": {"motion": "The spacer layers turn polar as the polar ones turn into spacers. Halfway is the Pbcn structure, or the tetragonal one where the antipolar shift vanishes.", "barrier_meV_per_formula_unit": {"r²SCAN+rVV10": 66.0, "r²SCAN": 65.5, "PBEsol": 59.8, "LDA": 57.2, "HSE06": 55.1}, "polarisation_uC_per_cm2": {"r²SCAN+rVV10": 59.9, "r²SCAN": 58.3, "PBEsol": 60.0, "LDA": 62.0}, "steepest_slope_as_a_field_there_and_back_MV_per_cm": {"r²SCAN+rVV10": [17.5, 17.3], "r²SCAN": [17.3, 17.3], "PBEsol": [16.6, 16.6], "LDA": [16.2, 16.1]}, "reversed_state's_energy_meV_per_formula_unit": {"r²SCAN+rVV10": 0.0, "r²SCAN": 0.0, "PBEsol": 0.0, "LDA": 0.0}, "antipolar_shift_near_halfway_A": {"r²SCAN+rVV10": 0.0, "r²SCAN": 0.01, "PBEsol": 0.0, "LDA": 0.0}, "r²SCAN+rVV10": {"polarisation_normal_to_the_film_uC_per_cm2": 43.6, "anions'_mean_travel_against_the_cations_A": 0.604, "effective_charge_of_an_anion_over_that_travel_e": -1.99, "images": {"charge_switched_uC_per_cm2": [0.0, 9.8, 19.9, 30.9, 42.1, 52.5, 59.7, 67.3, 78.1, 88.6, 99.7, 109.7, 119.9], "energy_meV_per_formula_unit": [0.0, 20.0, 53.0, 65.9, 59.8, 53.3, 52.0, 53.4, 60.4, 66.1, 53.5, 21.2, 0.0], "largest_force_left_eV_per_A": 0.03}}, "top": {"r²SCAN+rVV10": {"a_b_c_A": [5.074, 5.044, 5.05], "angles_deg": [86.3, 90.0, 90.0], "volume_per_cation_site_A3": 32.24, "by_element": {"Hf": {"coordination": 6.6, "bond_A": 2.116, "bader_charge_e": 2.73}, "O": {"coordination": 3.3, "bond_A": 2.115, "bader_charge_e": -1.37}}, "mean_anion_shifts_from_fluorite_A": {"tetragonal_along_a": 0.261, "polar_along_c": -0.132, "antipolar_along_c": 0.072}, "mean_stress_in_the_plane_GPa": -10.8}, "gap_eV": {"r²SCAN+rVV10": 5.15, "HSE06": 6.32}}}, "across the cation planes": {"motion": "The threefold oxygens go on through a plane of cations, by the Pbcm structure. That moves charge the opposite way to the other two routes.", "barrier_meV_per_formula_unit": {"r²SCAN+rVV10": 150.5, "HSE06": 176.0}, "polarisation_uC_per_cm2": {"r²SCAN+rVV10": 65.8, "r²SCAN": 66.8, "PBEsol": 65.8, "LDA": 66.0}, "steepest_slope_as_a_field_there_and_back_MV_per_cm": {"r²SCAN+rVV10": [16.8, 16.8]}, "reversed_state's_energy_meV_per_formula_unit": {"r²SCAN+rVV10": 0.0, "r²SCAN": 0.0, "PBEsol": 0.0, "LDA": 0.0}, "no_field": "In r²SCAN, PBEsol and LDA the band takes another way, or is too irregular for one.", "r²SCAN+rVV10": {"polarisation_normal_to_the_film_uC_per_cm2": 47.9, "anions'_mean_travel_against_the_cations_A": 0.654, "effective_charge_of_an_anion_over_that_travel_e": -2.01, "images": {"charge_switched_uC_per_cm2": [0.0, 7.3, 17.8, 32.2, 48.7, 65.9, 83.0, 99.4, 113.8, 124.4, 131.7], "energy_meV_per_formula_unit": [0.0, 9.1, 39.7, 87.7, 132.4, 150.4, 132.6, 88.3, 40.3, 9.4, 0.0], "largest_force_left_eV_per_A": 0.05}}, "top": {"r²SCAN+rVV10": {"a_b_c_A": [5.074, 5.053, 4.928], "angles_deg": [87.5, 90.0, 90.0], "volume_per_cation_site_A3": 31.56, "by_element": {"Hf": {"coordination": 6.1, "bond_A": 2.099, "bader_charge_e": 2.71}, "O": {"coordination": 3.1, "bond_A": 2.087, "bader_charge_e": -1.36}}, "mean_anion_shifts_from_fluorite_A": {"tetragonal_along_a": 0.377, "polar_along_c": 0.616, "antipolar_along_c": 0.616}, "mean_stress_in_the_plane_GPa": -8.8}, "gap_eV": {"r²SCAN+rVV10": 5.0, "HSE06": 6.07}}}}, "easiest_uniform_route": {"r²SCAN+rVV10": "with the layers changing roles", "HSE06": "with the layers changing roles"}, "lowest_free_path_found": {"search": "PET-MAD relaxed 14 paths, towards 3 reversed states. The one that was kept, by its r²SCAN+rVV10 top, began as the route across the cation planes, taken by single rows of oxygen. It has 2 high summits in PET-MAD, of which r²SCAN+rVV10 refined 2.", "barrier_meV_per_formula_unit": {"r²SCAN+rVV10": 16.4, "r²SCAN": 17.5, "PBEsol": 16.6, "LDA": 17.5, "HSE06": 17.9}, "PET-MAD": {"deepest_well_on_the_way_under_both_polar_states_meV_per_formula_unit": 137}, "r²SCAN+rVV10": {"barrier_eV_per_cell": 0.52, "barrier_over_the_lowest_uniform_one": 0.25, "rows_of_oxygen_at_the_top": {"under a fifth of the way": 0, "on their way": 1, "over four fifths of the way": 7}}, "top": {"r²SCAN+rVV10": {"a_b_c_A": [5.074, 5.036, 5.038], "angles_deg": [86.5, 90.0, 90.0], "volume_per_cation_site_A3": 32.12, "by_element": {"Hf": {"coordination": 6.7, "bond_A": 2.11, "bader_charge_e": 2.72}, "O": {"coordination": 3.4, "bond_A": 2.107, "bader_charge_e": -1.36}}, "mean_anion_shifts_from_fluorite_A": {"tetragonal_along_a": 0.3, "polar_along_c": 0.91, "antipolar_along_c": 0.916}, "mean_stress_in_the_plane_GPa": -11.3}, "gap_eV": {"r²SCAN+rVV10": 4.96, "HSE06": 6.13}}}, "changes": {"from": "HfO2, as a (011) film at 0% biaxial strain", "the barrier to uniform reversal by the tetragonal structure, in meV per formula unit": {"r²SCAN+rVV10": -19.3, "r²SCAN": -18.4, "PBEsol": -20.0, "LDA": -22.5, "HSE06": -24.1, "methods_agree_on_the_sign": "yes"}, "the barrier to uniform reversal with the layers changing roles, in meV per formula unit": {"r²SCAN+rVV10": -21.6, "r²SCAN": -20.5, "PBEsol": -22.3, "LDA": -25.2, "HSE06": -26.3, "methods_agree_on_the_sign": "yes"}, "the barrier to uniform reversal across the cation planes, in meV per formula unit": {"r²SCAN+rVV10": -20.0, "HSE06": -25.8, "methods_agree_on_the_sign": "yes among these, but there is no value in r²SCAN, PBEsol and LDA"}, "the barrier on the lowest free path found, in meV per formula unit": {"r²SCAN+rVV10": -40.0, "r²SCAN": -39.0, "PBEsol": -35.7, "LDA": -38.0, "HSE06": -35.6, "methods_agree_on_the_sign": "yes"}, "the polarisation that reverses by the tetragonal structure, in μC/cm²": {"r²SCAN+rVV10": 6.0, "r²SCAN": 6.2, "PBEsol": 5.6, "LDA": 5.1, "methods_agree_on_the_sign": "yes"}, "the polarisation that reverses across the cation planes, in μC/cm²": {"r²SCAN+rVV10": -2.3, "r²SCAN": -2.5, "PBEsol": -1.9, "LDA": -1.4, "methods_agree_on_the_sign": "yes"}}, "r²SCAN+rVV10_structure_at_the_top_with_the_layers_changing_roles": {"cell_A": [[10.148, 0.0, 0.0], [-0.003, 10.082, 0.309], [-0.003, 0.346, 10.093]], "fractional_positions": {"Hf": "0.0034 0.9998 0.0283; 0.0034 0.9998 0.5283; 0.9923 0.2550 0.2791; 0.9923 0.2550 0.7791; 0.0034 0.4998 0.0283; 0.0034 0.4998 0.5283; 0.9923 0.7550 0.2791; 0.9923 0.7550 0.7791; 0.2465 0.9997 0.2782; 0.2465 0.9997 0.7782; 0.2577 0.2549 0.0290; 0.2577 0.2549 0.5290; 0.2465 0.4997 0.2782; 0.2465 0.4997 0.7782; 0.2577 0.7549 0.0290; 0.2577 0.7549 0.5290; 0.5034 0.9998 0.0283; 0.5034 0.9998 0.5283; 0.4923 0.2550 0.2791; 0.4923 0.2550 0.7791; 0.5034 0.4998 0.0283; 0.5034 0.4998 0.5283; 0.4923 0.7550 0.2791; 0.4923 0.7550 0.7791; 0.7465 0.9997 0.2782; 0.7465 0.9997 0.7782; 0.7577 0.2549 0.0290; 0.7577 0.2549 0.5290; 0.7465 0.4997 0.2782; 0.7465 0.4997 0.7782; 0.7577 0.7549 0.0290; 0.7577 0.7549 0.5290", "O": "0.1556 0.1127 0.1314; 0.0945 0.1127 0.3814; 0.1556 0.1127 0.6314; 0.0945 0.1127 0.8814; 0.1076 0.3674 0.1488; 0.1423 0.3674 0.3988; 0.1076 0.3674 0.6488; 0.1423 0.3674 0.8988; 0.1556 0.6127 0.1314; 0.0945 0.6127 0.3814; 0.1556 0.6127 0.6314; 0.0945 0.6127 0.8814; 0.1076 0.8674 0.1488; 0.1423 0.8674 0.3988; 0.1076 0.8674 0.6488; 0.1423 0.8674 0.8988; 0.4090 0.1392 0.1354; 0.3411 0.1391 0.3855; 0.4090 0.1392 0.6354; 0.3411 0.1391 0.8855; 0.3539 0.3860 0.1468; 0.3960 0.3859 0.3968; 0.3539 0.3860 0.6468; 0.3960 0.3859 0.8968; 0.4090 0.6392 0.1354; 0.3411 0.6391 0.3855; 0.4090 0.6392 0.6354; 0.3411 0.6391 0.8855; 0.3539 0.8860 0.1468; 0.3960 0.8859 0.3968; 0.3539 0.8860 0.6468; 0.3960 0.8859 0.8968; 0.6556 0.1127 0.1314; 0.5945 0.1127 0.3814; 0.6556 0.1127 0.6314; 0.5945 0.1127 0.8814; 0.6076 0.3674 0.1488; 0.6423 0.3674 0.3988; 0.6076 0.3674 0.6488; 0.6423 0.3674 0.8988; 0.6556 0.6127 0.1314; 0.5945 0.6127 0.3814; 0.6556 0.6127 0.6314; 0.5945 0.6127 0.8814; 0.6076 0.8674 0.1488; 0.6423 0.8674 0.3988; 0.6076 0.8674 0.6488; 0.6423 0.8674 0.8988; 0.9090 0.1392 0.1354; 0.8411 0.1391 0.3855; 0.9090 0.1392 0.6354; 0.8411 0.1391 0.8855; 0.8539 0.3860 0.1468; 0.8960 0.3859 0.3968; 0.8539 0.3860 0.6468; 0.8960 0.3859 0.8968; 0.9090 0.6392 0.1354; 0.8411 0.6391 0.3855; 0.9090 0.6392 0.6354; 0.8411 0.6391 0.8855; 0.8539 0.8860 0.1468; 0.8960 0.8859 0.3968; 0.8539 0.8860 0.6468; 0.8960 0.8859 0.8968"}}, "notes_on_the_results": {"doubts": ["In r²SCAN the band across the cation planes settled on another way than in r²SCAN+rVV10, so its top (154.0 meV per formula unit) isn't counted as this route's barrier.", "In PBEsol the band across the cation planes settled on another way than in r²SCAN+rVV10, so its top (141.0 meV per formula unit) isn't counted as this route's barrier.", "In LDA the band across the cation planes settled on another way than in r²SCAN+rVV10, so its top (136.6 meV per formula unit) isn't counted as this route's barrier.", "In PET-MAD the free path passes through a structure 137 meV per formula unit below both polar states. The barrier that is given counts from the start, and the climb out of that structure is larger."]}, "run_times": ["tighter r²SCAN+rVV10 relaxations of the phases in our DFT code, 6 runs (96 atoms): 50 to 220 s each on 8 vCPUs (AMD EPYC, Intel Xeon).", "one route's r²SCAN+rVV10 relaxations and elastic bands in our DFT code, with starts and steps from PET-MAD, 4 runs (96 atoms): 519 to 900 s each on 8 vCPUs (AMD EPYC).", "a search for paths with PET-MAD, and its r²SCAN+rVV10 saddles in our DFT code, 2 runs (96 atoms): 2,483 to 3,382 s each on 16 vCPUs (Intel Xeon).", "r²SCAN+rVV10 single points in our DFT code, with a search for lower electronic states and Bader charges (96 atoms): 2,209 s on 8 vCPUs (AMD EPYC 9755).", "the phases, bands and saddle relaxed again in r²SCAN, in our DFT code, with steps from PET-MAD (96 atoms): 2,885 s on 8 vCPUs (AMD EPYC).", "tighter r²SCAN relaxations of the phases in our DFT code (96 atoms): 529 s on 8 vCPUs (Intel Xeon).", "r²SCAN single points in our DFT code, with a search for lower electronic states (96 atoms): 1,159 s on 8 vCPUs (AMD EPYC).", "the phases, bands and saddle relaxed again in PBEsol, in our DFT code, with steps from PET-MAD (96 atoms): 1,317 s on 8 vCPUs (AMD EPYC).", "tighter PBEsol relaxations of the phases in our DFT code (96 atoms): 138 s on 8 vCPUs (AMD EPYC).", "PBEsol single points in our DFT code, with a search for lower electronic states (96 atoms): 169 s on 8 vCPUs (AMD EPYC).", "the phases, bands and saddle relaxed again in LDA, in our DFT code, with steps from PET-MAD (96 atoms): 2,225 s on 8 vCPUs (AMD EPYC).", "tighter LDA relaxations of the phases in our DFT code (96 atoms): 186 s on 8 vCPUs (Intel Xeon).", "LDA single points in our DFT code, with a search for lower electronic states (96 atoms): 361 s on 8 vCPUs (Intel Xeon).", "HSE06 single points in our DFT code, with a search for lower electronic states (96 atoms): 3,264 s on 16 vCPUs (AMD EPYC).", "r²SCAN+rVV10 single points in our DFT code, with a search for lower electronic states and Berry phases (96 atoms): 2,925 s on 8 vCPUs (AMD EPYC).", "r²SCAN single points in our DFT code, with a search for lower electronic states and Berry phases (96 atoms): 2,541 s on 8 vCPUs (AMD EPYC).", "PBEsol single points in our DFT code, with a search for lower electronic states and Berry phases (96 atoms): 574 s on 8 vCPUs (AMD EPYC).", "LDA single points in our DFT code, with a search for lower electronic states and Berry phases (96 atoms): 2,023 s on 8 vCPUs (Intel Xeon)."]}